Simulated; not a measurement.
{"material": "amorphous Si₅₉Sr₂₄B₁₇ oxynitride with 54% N", "nominal_atomic_percent": {"B": 7.33, "N": 30.71, "O": 26.16, "Si": 25.44, "Sr": 10.35}, "how_its_cells_were_made": "The learned potential PET-MAD-S 1.6 cooled 6 melts of about 102 atoms (starting temperature 3800 to 4400 K) at 100 to 120 K/ps, with its pressure corrected to DFT's, to 45% of their starting temperature, and then to 300 K in a few ps. VASP, in r²SCAN+rVV10 without spin, then relaxed each glass's atoms and volume at 0 K. Springs kept the hot anions from pairing. So fast a quench leaves more disorder than a real glass has, and the composition may really crystallise or unmix.", "caution": "Some of these results are doubtful; see the notes after them.", "cells": 6, "density": {"method": "The volume that VASP's r²SCAN+rVV10 gave after the learned potential's quench.", "known_error": "It was 4% from the measured density (root mean square) in 45 oxide glasses and dense films.", "g_per_cm3": 3.16}, "thermal_conductivity": {"method": "Calculated by the harmonic theory of Allen and Feldman, in r²SCAN+rVV10 without spin, by our plane-wave PAW DFT code. That relaxed each cell's atoms again at its volume, to 0.003 eV/Å, and found its force constants by perturbation theory, at 500 eV and Γ. They were interpolated to 4×4×4 wavevectors, with the long-ranged forces of the Born charges. A mode's diffusivity sums its couplings to the others by the heat flux, and we gave that sum's delta function a Gaussian's standard deviation of 1.5 to 1.6 meV, which is four spacings of the lower half of the modes. The modes have Bose–Einstein statistics, and the structure is frozen at every temperature. Anharmonicity, the long free paths of sound waves, any electrons' heat and a film's interfaces are left out.", "known_error": "It usually reads low, and it failed its check on films. For about 55 bulk oxide glasses at room temperature, it gave a median 0.8 of the measured value, and 0.65 to 1.1 for eight in ten. About a quarter of those were measured as diffusivities, which we multiplied by our own heat capacities. For 19 oxide and nitride films the median was 0.8 too, but that range was 0.5 to 1.6, and it predicted the changes between one laboratory's films no better than assuming none. In–Zn and In–Ga–Zn oxides read 0.45 to 0.75, and no oxide of Hf or Zr could be checked. Other temperatures are nearly unchecked, and the cold values can be much lower still, as Si₃N₄'s was at 100 K.", "numerical_tests": "In tests on three to fourteen oxide cells each, other k-points, a higher cutoff or HSE06 moved the value at 300 K by under 2%. Twice the atoms moved Al₂O₃'s by 2%, and SiO₂'s by −1 ± 8%. VASP's force constants, with our own sum, agreed within 3% in two cells.", "at_300_k_w_per_m_k": 0.758, "its_standard_error_over_the_cells": 0.02, "by_cell_at_300_k_w_per_m_k": {"1": 0.732, "2": 0.793, "3": 0.74, "4": 0.707, "5": 0.812, "6": 0.765}, "thermal_diffusivity_at_300_k_mm2_per_s": 0.404, "by_temperature_w_per_m_k": {"100 K": 0.347, "150 K": 0.499, "200 K": 0.611, "250 K": 0.695, "300 K": 0.758, "400 K": 0.844, "500 K": 0.898, "600 K": 0.932}}, "minimum_thermal_conductivity": {"method": "Cahill and Pohl's formula, for comparison, with the speeds of sound from Voigt's averages of VASP's r²SCAN+rVV10 elastic constants. For those a learned potential proposed how the ions follow a strain.", "known_error": "For about 75 oxides and nitrides, the value at 300 K was a median 1.0 times the measured one, and 0.7 to 1.6 for eight in ten. Such cells' Young's moduli average about a fifth under the measured ones, so the speeds are probably a tenth low.", "longitudinal_and_transverse_speeds_km_per_s": [6.4, 3.59], "at_300_k_w_per_m_k": 1.1, "at_high_temperature_w_per_m_k": 1.3}, "thermodynamics": {"method": "Our harmonic sums over the same r²SCAN+rVV10 modes of our DFT code, at constant volume.", "known_error": "They weren't checked against measurements. They leave out anharmonicity, expansion, the glass transition and the configurational entropy.", "heat_capacity_j_per_g_k": {"100 K": 0.22, "150 K": 0.337, "200 K": 0.437, "250 K": 0.523, "300 K": 0.595, "400 K": 0.702, "500 K": 0.775, "600 K": 0.824}, "vibrational_entropy_at_300_k_j_per_k_and_mole_of_atoms": 14.8, "zero_point_energy_mev_per_atom": 101.0}, "vibrations": {"method": "Our sums over the same harmonic r²SCAN+rVV10 modes and Allen–Feldman diffusivities of our DFT code, with the cells pooled. A participation ratio is 1 where all atoms share a mode's energy equally.", "known_error": "They weren't checked against measurements. In four cells of various glasses, VASP's wavenumbers agreed within about 5 cm⁻¹ (root mean square). So small a cell describes the lowest band poorly, and overstates a localised mode's participation ratio.", "columns": ["per cent of the modes", "their mean diffusivity in mm²/s", "per cent of the conductivity at 300 K", "their mean participation ratio at Γ", "per cent of the infrared intensity at Γ, by the Born charges of every cell"], "by_wavenumber_per_cm": {"0 to 100": [7.0, 0.563, 16.0, 0.12, 0.7], "100 to 200": [12.7, 0.496, 24.6, 0.28, 2.0], "200 to 300": [11.3, 0.468, 19.1, 0.42, 1.9], "300 to 400": [11.5, 0.428, 16.0, 0.42, 2.8], "400 to 500": [10.8, 0.375, 11.4, 0.42, 6.9], "500 to 600": [7.4, 0.261, 4.6, 0.33, 4.6], "600 to 700": [6.8, 0.234, 3.1, 0.27, 4.7], "700 to 800": [6.9, 0.168, 1.8, 0.23, 9.8], "800 to 900": [6.5, 0.168, 1.3, 0.2, 16.4], "900 to 1000": [6.3, 0.182, 1.0, 0.16, 17.1], "1000 to 1100": [5.4, 0.186, 0.7, 0.14, 11.9], "1100 to 1200": [3.3, 0.155, 0.3, 0.09, 6.9], "1200 to 1300": [1.9, 0.134, 0.1, 0.06, 5.2], "1300 to 1400": [0.9, 0.06, 0.0, 0.04, 2.8], "1400 to 1500": [0.5, 0.051, 0.0, 0.03, 2.0], "1700 to 1800": [0.1, 0.013, 0.0, 0.02, 0.6], "1800 to 1900": [0.3, 0.055, 0.0, 0.02, 2.4], "1900 to 2000": [0.2, 0.05, 0.0, 0.02, 1.4]}}, "dielectric_response": {"method": "Perturbation theory in r²SCAN+rVV10 by our DFT code, on a shifted 2×2×2 mesh, with the ions' part from the harmonic modes at Γ. One soft mode can dominate that part in a cell, so these are medians over every cell.", "known_error": "These weren't themselves checked against measurements. In 356 oxide cells both constants were a median 2% above those of a method in VASP, whose static constant erred by about 25% against measured oxides. That one was 1.6 to 1.8 times too high for five of nine films with much La or Zr, and only 0.4 to 0.6 of the four highest measured constants, those of Nb₂O₅, SrTa₂O₆, LaLuO₃ and a bismuth borate.", "electronic_dielectric_constant": 3.16, "static_dielectric_constant": 8.42, "mean_born_charges_e": {"B": 1.84, "N": -2.2, "O": -1.92, "Si": 3.14, "Sr": 2.47}}, "notes_on_the_results": {"caution": ["In these cells, as last relaxed in r²SCAN+rVV10 by our DFT code, boron has only two neighbours within 2 Å at 12 of 45 sites. The learned potential's fast quench often leaves such atoms, which a real glass needn't have. In r²SCAN+rVV10, cells with them typically have a harmonic mode at 1,800 to 2,100 cm⁻¹, which cells without them lack."]}, "run_times": ["r²SCAN+rVV10 relaxation, perturbation theory with a field and Allen–Feldman sums in our DFT code, 6 runs (100 to 104 atoms): 368 to 481 s each on 16 vCPUs (AMD EPYC)."]}